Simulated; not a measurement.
{"formula": "HoMoO4F", "space_group": "P2_1/c", "property": "large polarons", "method": {"name": "r²SCAN, by Fröhlich's model and Feynman's solution of it, from the band masses, the Born charges and the vibrations at Γ", "program": "our DFT code", "known_error": "In our tests on six simple semiconductors and halides, the electrons' coupling lay within 20% of the value that follows from measurements in five (listed by Devreese, arXiv:cond-mat/0004497) and was half of it in CuCl (whose measured phonon we took from memory), and holes, edges of d or f bands and compounds of Pb, Bi or Po weren't tested; none of those tests used our PAW files with 4f in the core."}, "notes": ["With 4f held in the core, the band edges are those of the other electrons, and the real crystal may have a 4f level between them.", "Masses are in electron masses, at the polar phonons' energy from each band edge, and α is the Fröhlich coupling. The model leaves out short-range forces, which can trap a carrier whatever its α.", "Here k is in the reciprocal vectors of the cell that is given.", "The remaining notes are on the crystal's structure and ground state.", "Ho is calculated as trivalent, with its 4f electrons held in the core, so their moment and levels are left out. Its PAW file is pslibrary's, regenerated with an added f projector that was set by agreement with VASP.", "The gap in r²SCAN is usually too narrow, but the 4f levels that are left out, above all Pr's and Tb's, can really lie inside a wide gap, and make the real one narrower still."], "values": {"electron_frohlich_coupling": 6.13, "electron_polaron_binding_meV": null, "electron_polaron_mass_m_e": null, "hole_frohlich_coupling": 5.52, "hole_polaron_binding_meV": null, "hole_polaron_mass_m_e": null, "mean_longitudinal_polar_phonon_meV": 54}, "structure": {"cell": {"a": 5.178, "b": 12.224, "c": 6.613, "beta": 113.17}, "sites": [["Ho", "4e", 0.1387, 0.0509, 0.3005], ["Mo", "4e", 0.4222, 0.1435, 0.8709], ["O", "4e", 0.1914, 0.0652, 0.9622], ["O", "4e", 0.2613, 0.6536, 0.4051], ["O", "4e", 0.3081, 0.2226, 0.2942], ["O", "4e", 0.4968, 0.0691, 0.6633], ["F", "4e", 0.0436, 0.5985, 0.9623]], "relaxed_in": "r²SCAN", "starting_structure": "a calculated one from the Materials Project"}, "ground_state": {"method": "r²SCAN", "program": "our DFT code", "energy_above_hull_meV_per_atom": 0, "magnetic_order_without_4f_moments": "none"}, "notes_on_the_results": {"notes": ["ε∞ is 3.51 and ε₀ is 9.88, and 1/ε∞ − 1/ε₀, as a mean over directions, is 0.183. The longitudinal polar modes that screen most lie between 24 and 122 meV. One mean stands for them only roughly.", "Electrons, at the zone-boundary point k = (0, 0.5, 0.5): the conductivity mass is 3.8, and α uses ⟨√m⟩² = 4.2, over 2 bands. Summed over the polar modes, α is 6.13, and with a mean phonon of 55 meV the length √(ħ/2mω) is 4.1 Å. The polaron is bound by 377 meV, and its mass is 59. With the band's anisotropy, the coupling adds to the polaron's mass, to first order, as α = 8.09 would in a round band. The bands' mixing, which is left out, would make the polaron heavier. By direction and band, the masses run from about 1.9 to 55 or more, so one mass stands for them only roughly. The polaron's binding and mass count as no value, since so strongly coupled a carrier may well trap itself and hop, which a large polaron's model doesn't describe.", "Holes, at the zone-boundary point k = (0.5, 0, 0): the conductivity mass is 3.1, and α uses ⟨√m⟩² = 3.3. Summed over the polar modes, α is 5.52, and with a mean phonon of 54 meV the length √(ħ/2mω) is 4.6 Å. The polaron is bound by 331 meV, and its mass is 24. With the band's anisotropy, the coupling adds to the polaron's mass, to first order, as α = 6.83 would in a round band. By direction and band, the masses run from about 1.8 to 18 or more, so one mass stands for them only roughly. The polaron's binding and mass count as no value, since so strongly coupled a carrier may well trap itself and hop, which a large polaron's model doesn't describe.", "Each band within 0.12 eV of an edge is calculated out to 0.4 Å⁻¹ from it, and interpolated smoothly between the calculated directions. The conductivity mass is from the carriers' mean squared speed in those bands, by Boltzmann's weights. Their kT is set to two fifths of the phonons' energy, so that a parabolic band's current would be carried at that energy.", "For the coupling and the range of masses, a band is taken as a parabola in each direction, which understates α and the polaron's mass where it flattens further out. Where it doesn't reach the phonons' energy, the parabola is fitted where it comes nearest to that, and is rough. In the coupling, a split-off band counts by its Boltzmann factor at 300 K, or is left out if it's over 0.04 eV away and flat in some direction. A polaron's mass is the conductivity mass times the factor that Feynman's whole solution gives for the ellipsoid that best fits its band."]}, "run_times": {"this_property": ["Our DFT code, r²SCAN DFPT Γ-point phonons, permittivity and Born charges with their ground state (28 atoms, 24 k-points): 14 min on 16 vCPUs (AMD EPYC).", "Our DFT code, r²SCAN single point with band energies, 2 runs (28 atoms, 24 k-points, bands at 105 k-points): 25 to 27 s each on 16 vCPUs (AMD EPYC).", "Together these used 4.1 vCPU-hours."]}}